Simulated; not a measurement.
{"material": "amorphous SiO₂/largely crystalline HfO₂ with an oxide layer of 75% Eu and 25% La", "family": "dipole layers between amorphous silica and largely crystalline hafnia", "design": {"dopant": "Eu", "codopant": "La", "share": 25}, "added_cations_1e14_per_cm2": {"Eu": 5.44, "La": 1.81}, "method": "Learned potentials made this structure. NEP89 quenched the two films, and PET-MAD relaxed them, and then, with every mass set to 25 u, melted the middle of the stack at 5000 K, held it at 3200 K for 4.5 ps, cooled it to 1400 K in 9 ps and then to 100 K, and relaxed it. r²SCAN in VASP at 420 eV (PAW, Γ point, dipole correction) then relaxed it for up to 12 steps, towards 0.12 eV/Å. Atoms tagged 0 stayed where the potentials put them, and those tagged 2 moved as one body. A threshold shift is the vacuum step of a blank, which is the same stack with a layer of HfO₂, less this stack's. The learned potential is poor for open 4f shells, so it melted Y in place of Eu, and only the DFT relaxation tells the two apart. There Eu is trivalent, with its 4f electrons held in the core, so their levels are left out of the gap. Our DFT code has no PAW file of Eu, Gd or Yb with 4f in the core, so VASP calculated these cells. The undoped ones are our DFT code's.", "check_against_measurements": "This method missed its check: for six elements, differences between mean shifts were 0.32 V off, where 0.25 was allowed and predicting no change gives 0.44. That supports a large change's direction, and not its size. The other quantities are unchecked. No measured shift was compared for Eu.", "limits": "There is no silicon channel, gate metal or fixed charge, and the layer was put at the interface by hand. The potentials have no explicit long-range electrostatics. PET-MAD's energies favour large dipoles more than r²SCAN's do, so it probably exaggerates differences between layers. The slab's free faces can set its gap. The melt's height is fixed by an assumed volume for each oxide, which the added thickness mostly repeats.", "note": "This is one small glass. Its step scatters from glass to glass by 0.6 to 1.2 V, depending on the layer, so only the mean of many is a prediction. A state's shares are of its weight inside VASP's PAW spheres, and another division would give other shares.", "zero_of_the_shifts": "The blank only adds HfO₂ to HfO₂, which should shift nothing, yet its vacuum step lies 0.26 ± 0.05 V from that of the stack with no layer, for an unknown cause. So the zero of these shifts is unsure by about that much, and those from the blank were mostly more negative than the measured ones.", "threshold_shift_of_all_cells_V": {"mean": -0.453, "standard_error": 0.068, "cells": 128, "mean_from_the_stack_with_no_layer": -0.188}, "r2SCAN": {"vacuum_step_hafnia_less_silica_eV": -1.243, "slab_gap_eV": 4.152, "highest_filled_state_shares": {"O": 0.9, "Si": 0.0, "Hf": 0.06, "Eu": 0.03, "La": 0.01}, "lowest_empty_state_shares": {"O": 0.14, "Si": 0.0, "Hf": 0.86, "Eu": 0.0, "La": 0.0}, "threshold_shift_V": -1.143, "largest_force_left_eV_per_angstrom": 0.205, "dopants": {"Eu": {"effective_coordination_number": 4.73, "oxygen_bond_angstrom": 2.273, "share_of_its_oxygens_on_Si": 0.61, "share_of_its_oxygens_on_Hf": 0.39}, "La": {"effective_coordination_number": 6.05, "oxygen_bond_angstrom": 2.465, "share_of_its_oxygens_on_Si": 0.38, "share_of_its_oxygens_on_Hf": 0.54}}, "Si_O_Si_bridges": 41, "oxygens_on_one_Si": 14, "O_O_bonds": 0}, "structure_from_the_learned_potentials": {"cell_angstrom": [10.5, 10.5, 29.0], "elements": "O Si Si Si O O O Si O O O Si Si O Si O Si Si Si O Si O O Si O O O Si Si O O O O O Si O O Si O O Si O O O O Si O O Si O O O O Si O Si O O O Si Si O O Si O O O O O O O O Hf O O Hf O O O O Hf O O Hf Hf O Hf O O O Hf O Hf O O O O O Hf O Hf O O O Hf O O Hf O O Hf Hf O O Hf O O O O Hf Hf O O O O Hf O Hf O O Hf O O O Hf O O O Hf O Hf O O Hf O Eu O O Eu Eu La Eu Eu O La O O O O O O O O Eu", "tags": "11100011111001000110111001011001110001011000001100101011000001110010000121212211121221122211111221212111221211112122221122111122221211222222112111111111111111111111", "positions_angstrom": [[3.126, 3.65, 12.237], [4.163, 4.334, 11.222], [6.478, 7.22, 8.99], [1.159, 3.825, 5.811], [6.919, 7.622, 5.827], [6.469, 1.469, 6.048], [10.287, 4.342, 9.819], [2.859, 7.049, 11.824], [5.497, 3.935, 14.492], [8.263, 0.445, 13.844], [5.589, 8.262, 9.927], [8.874, 3.632, 6.136], [10.361, 4.846, 8.312], [2.418, 2.659, 14.664], [3.841, 4.795, 5.615], [1.033, 4.197, 7.398], [7.846, 0.888, 6.725], [8.231, 1.38, 9.773], [4.166, 9.222, 9.925], [4.77, 3.497, 5.216], [7.191, 4.357, 10.737], [9.834, 1.17, 9.652], [1.898, 0.129, 18.056], [8.081, 8.376, 6.71], [1.217, 0.791, 8.048], [8.119, 4.947, 11.896], [1.856, 8.238, 7.228], [4.172, 10.188, 12.644], [0.406, 0.05, 9.183], [8.982, 2.022, 6.43], [10.392, 9.069, 8.68], [5.741, 4.017, 11.386], [8.083, 8.668, 12.382], [7.941, 0.516, 11.136], [2.26, 1.358, 6.945], [3.602, 4.779, 7.214], [3.718, 9.927, 8.438], [6.192, 5.184, 15.17], [2.317, 4.683, 5.022], [7.704, 2.958, 9.989], [1.95, 2.966, 13.178], [7.567, 8.204, 8.27], [1.594, 2.268, 5.796], [10.159, 4.002, 5.185], [4.715, 6.122, 5.293], [6.066, 3.047, 6.099], [4.035, 5.952, 11.412], [3.146, 8.177, 10.639], [0.318, 7.854, 7.704], [0.245, 6.421, 8.478], [1.409, 10.327, 10.428], [8.157, 9.908, 6.169], [2.48, 9.906, 12.788], [4.162, 3.597, 8.156], [3.036, 7.237, 13.438], [8.583, 10.212, 12.456], [7.372, 3.883, 5.574], [3.384, 2.216, 7.757], [7.768, 0.681, 8.311], [3.17, 9.232, 7.062], [5.41, 7.195, 6.303], [3.864, 3.934, 9.685], [6.924, 5.953, 9.956], [1.261, 0.169, 11.992], [5.585, 6.609, 7.818], [2.811, 0.039, 6.168], [5.007, 8.861, 13.122], [9.612, 7.793, 6.583], [8.996, 4.578, 7.459], [4.389, 8.449, 6.371], [5.712, 3.369, 7.671], [4.43, 10.392, 11.014], [4.217, 0.024, 23.549], [9.536, 5.173, 19.743], [5.69, 0.025, 22.164], [3.019, 0.15, 19.805], [2.925, 8.781, 23.921], [8.21, 7.023, 21.97], [7.054, 8.717, 20.24], [4.697, 10.25, 18.724], [0.464, 1.665, 18.16], [8.213, 3.524, 21.971], [9.594, 8.789, 20.292], [4.218, 3.524, 23.552], [6.802, 5.277, 22.456], [4.739, 7.308, 18.76], [0.608, 5.436, 18.506], [5.685, 7.025, 22.162], [0.118, 1.774, 23.972], [0.118, 8.775, 23.974], [5.777, 1.762, 18.588], [9.905, 6.23, 14.26], [8.252, 3.559, 19.912], [7.019, 3.575, 18.361], [1.792, 5.298, 20.302], [2.964, 0.025, 21.963], [5.365, 8.773, 23.977], [2.265, 8.786, 20.245], [9.469, 3.524, 23.552], [2.194, 8.431, 15.972], [1.551, 5.279, 22.45], [1.728, 1.733, 20.233], [9.972, 7.276, 18.235], [10.262, 5.131, 16.753], [1.555, 1.776, 22.449], [0.434, 7.027, 22.159], [9.957, 8.713, 15.986], [6.805, 1.774, 22.457], [4.257, 1.822, 20.035], [7.06, 1.789, 20.319], [6.045, 8.786, 18.328], [8.549, 7.137, 19.859], [5.689, 3.525, 22.165], [7.008, 5.313, 20.306], [1.554, 8.777, 22.447], [0.438, 0.026, 22.158], [0.116, 5.276, 23.974], [5.363, 5.276, 23.978], [6.087, 8.796, 16.344], [3.089, 3.468, 19.737], [9.467, 7.025, 23.552], [8.216, 0.018, 21.971], [1.945, 6.956, 18.231], [6.08, 6.531, 14.2], [4.27, 5.164, 19.948], [8.642, 10.458, 19.855], [2.962, 3.527, 21.968], [9.472, 0.022, 23.551], [8.176, 5.277, 23.925], [8.178, 1.777, 23.926], [0.873, 8.768, 17.496], [2.922, 5.28, 23.921], [9.924, 2.117, 16.487], [0.61, 3.899, 13.254], [6.803, 8.775, 22.455], [2.958, 7.034, 21.966], [0.437, 3.527, 22.159], [2.926, 1.777, 23.92], [4.214, 7.026, 23.55], [5.366, 1.774, 23.978], [3.113, 6.926, 19.869], [9.537, 1.973, 19.56], [8.176, 8.774, 23.928], [5.718, 5.252, 18.52], [5.357, 5.744, 16.498], [9.774, 3.97, 15.1], [7.332, 6.945, 18.186], [7.294, 0.028, 18.359], [8.8, 6.798, 16.333], [4.426, 7.81, 15.207], [0.777, 8.006, 14.047], [10.277, 5.224, 11.763], [6.435, 7.378, 12.257], [4.494, 3.441, 18.138], [8.17, 0.344, 16.134], [9.917, 10.336, 18.138], [4.56, 0.924, 13.535], [6.015, 1.482, 16.602], [1.398, 1.72, 12.285], [7.755, 4.914, 15.552], [10.308, 10.059, 12.47], [1.52, 3.531, 18.324], [1.28, 6.756, 11.717], [4.515, 2.25, 15.18]]}, "structure_after_r2SCAN": {"cell_angstrom": [10.5, 10.5, 29.0], "elements": "O Si Si Si O O O Si O O O Si Si O Si O Si Si Si O Si O O Si O O O Si Si O O O O O Si O O Si O O Si O O O O Si O O Si O O O O Si O Si O O O Si Si O O Si O O O O O O O O Hf O O Hf O O O O Hf O O Hf Hf O Hf O O O Hf O Hf O O O O O Hf O Hf O O O Hf O O Hf O O Hf Hf O O Hf O O O O Hf Hf O O O O Hf O Hf O O Hf O O O Hf O O O Hf O Hf O O Hf O Eu O O Eu Eu La Eu Eu O La O O O O O O O O Eu", "tags": "11100011111001000110111001011001110001011000001100101011000001110010000121212211121221122211111221212111221211112122221122111122221211222222112111111111111111111111", "positions_angstrom": [[3.153, 3.776, 12.228], [4.192, 4.363, 11.169], [6.484, 7.224, 8.976], [1.159, 3.825, 5.811], [6.919, 7.622, 5.827], [6.469, 1.469, 6.048], [10.26, 4.316, 9.794], [2.972, 7.078, 11.734], [5.42, 4.075, 14.167], [8.457, 0.895, 13.662], [5.64, 8.319, 9.891], [8.874, 3.632, 6.136], [10.361, 4.846, 8.312], [2.242, 2.754, 14.566], [3.841, 4.795, 5.615], [1.033, 4.197, 7.398], [7.846, 0.888, 6.725], [8.256, 1.414, 9.73], [4.227, 9.288, 9.899], [4.77, 3.497, 5.216], [7.207, 4.35, 10.706], [9.856, 1.167, 9.64], [1.98, 0.242, 17.686], [8.081, 8.376, 6.71], [1.217, 0.791, 8.048], [8.069, 4.919, 11.917], [1.856, 8.238, 7.228], [4.226, 10.314, 12.599], [0.416, 0.045, 9.172], [8.982, 2.022, 6.43], [10.392, 9.069, 8.68], [5.744, 3.955, 11.249], [8.192, 8.88, 12.52], [7.943, 0.547, 11.071], [2.26, 1.358, 6.945], [3.602, 4.779, 7.214], [3.718, 9.927, 8.438], [6.207, 5.23, 14.899], [2.317, 4.683, 5.022], [7.745, 2.982, 9.924], [1.923, 3.058, 13.039], [7.567, 8.204, 8.27], [1.594, 2.268, 5.796], [10.159, 4.002, 5.185], [4.715, 6.122, 5.293], [6.066, 3.047, 6.099], [4.127, 5.988, 11.287], [3.238, 8.236, 10.602], [0.318, 7.854, 7.704], [0.245, 6.421, 8.478], [1.469, 10.305, 10.365], [8.157, 9.908, 6.169], [2.546, 9.971, 12.716], [4.162, 3.597, 8.156], [3.181, 7.264, 13.338], [8.692, 10.419, 12.41], [7.372, 3.883, 5.574], [3.384, 2.216, 7.757], [7.768, 0.681, 8.311], [3.17, 9.232, 7.062], [5.41, 7.195, 6.303], [3.802, 3.932, 9.664], [6.984, 5.989, 9.941], [1.356, 0.249, 11.896], [5.585, 6.609, 7.818], [2.811, 0.039, 6.168], [5.087, 9.015, 13.089], [9.612, 7.793, 6.583], [8.996, 4.578, 7.459], [4.389, 8.449, 6.371], [5.712, 3.369, 7.671], [4.493, 10.477, 10.962], [4.287, 0.09, 23.138], [9.584, 5.196, 19.306], [5.76, 0.091, 21.753], [3.084, 0.216, 19.412], [2.995, 8.847, 23.51], [8.28, 7.089, 21.559], [7.132, 8.744, 19.885], [4.77, 10.293, 18.388], [0.534, 1.733, 17.867], [8.283, 3.59, 21.56], [9.657, 8.817, 19.916], [4.287, 3.59, 23.141], [6.872, 5.343, 22.044], [4.746, 7.437, 18.34], [0.643, 5.489, 18.064], [5.755, 7.091, 21.751], [0.188, 1.84, 23.561], [0.188, 8.841, 23.563], [5.831, 1.802, 18.272], [9.832, 6.452, 13.877], [8.307, 3.606, 19.53], [7.024, 3.637, 18.019], [1.844, 5.363, 19.89], [3.034, 0.091, 21.552], [5.435, 8.839, 23.566], [2.294, 8.852, 19.812], [9.539, 3.59, 23.141], [2.268, 8.573, 15.749], [1.621, 5.344, 22.039], [1.787, 1.802, 19.84], [10.001, 7.326, 17.864], [10.317, 5.223, 16.313], [1.625, 1.842, 22.038], [0.503, 7.093, 21.748], [10.048, 8.836, 15.693], [6.875, 1.84, 22.046], [4.296, 1.89, 19.667], [7.108, 1.886, 19.957], [6.153, 8.844, 18.067], [8.634, 7.152, 19.484], [5.759, 3.591, 21.754], [7.079, 5.358, 19.946], [1.624, 8.843, 22.036], [0.508, 0.092, 21.747], [0.186, 5.342, 23.563], [5.433, 5.342, 23.567], [6.456, 8.84, 16.104], [3.136, 3.535, 19.32], [9.537, 7.091, 23.14], [8.285, 0.084, 21.56], [1.98, 6.993, 17.834], [6.255, 6.651, 14.07], [4.315, 5.231, 19.501], [8.757, 10.516, 19.517], [3.032, 3.593, 21.556], [9.542, 0.088, 23.14], [8.246, 5.343, 23.514], [8.248, 1.843, 23.515], [0.906, 8.852, 17.221], [2.992, 5.346, 23.51], [9.901, 2.155, 16.294], [0.567, 3.956, 13.008], [6.873, 8.841, 22.044], [3.028, 7.1, 21.554], [0.507, 3.593, 21.748], [2.996, 1.843, 23.509], [4.284, 7.092, 23.139], [5.436, 1.84, 23.566], [3.141, 6.986, 19.454], [9.596, 2.029, 19.256], [8.246, 8.84, 23.517], [5.819, 5.337, 18.181], [5.353, 5.781, 16.22], [9.681, 3.824, 14.821], [7.336, 6.937, 17.896], [7.353, 0.106, 18.105], [8.745, 6.913, 15.884], [4.476, 7.887, 15.127], [0.885, 8.126, 13.836], [10.229, 5.442, 11.672], [6.575, 7.535, 12.154], [4.482, 3.41, 17.702], [8.167, 0.325, 15.865], [10.017, 10.394, 17.854], [4.508, 1.094, 13.462], [6.066, 1.495, 16.319], [1.53, 1.802, 12.095], [7.731, 4.873, 15.318], [10.393, 10.194, 12.387], [1.558, 3.592, 17.942], [1.388, 6.86, 11.621], [4.414, 2.477, 15.146]]}, "run_times": ["melt and quench of 2 cells with the learned potential PET-MAD, 64 runs (164 atoms): 1,841 to 7,386 s each on 4 vCPUs (AMD EPYC, Intel Xeon).", "r²SCAN relaxation in VASP, 128 runs (164 atoms): 1,684 to 7,032 s each on 16 vCPUs (AMD EPYC, Intel Xeon).", "HSE06 single point in VASP, 4 runs (164 atoms): 1,469 to 5,395 s each on 16 vCPUs (AMD EPYC, Intel Xeon)."]}